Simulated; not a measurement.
{"formula": "C6H4Cl2CuN2S", "space_group": "P2_1/m", "property": "lattice thermal conductivity", "of": {"temperature_K": 300}, "method": {"name": "the phonons' Boltzmann equation with three-phonon, four-phonon and isotope scattering but none by spins, and wave-like tunnelling between branches, on forces from r²SCAN+rVV10", "program": "The DFT code, phono3py 4.13 and FourPhonon 1.3, with our own scripts for the force constants", "known_error": "Our test against measurement left out runs that failed such a check."}, "notes": ["The forces are those of the antiferromagnetic state that was calculated, at 0 K. Heat that the spins carry is left out, and so is their scattering of phonons. That scattering would lower the lattice's part, above all where the spins are disordered. In our test at 300 K, MnF₂, MnO and MnTe, and NiO and Fe₂O₃ with a U, came out at 0.7 to 1.4 times their measured conductivities, but Cr₂O₃ at 3.4 times.", "An element's sites are numbered in the order in which the structure lists them.", "Wavevectors q are in the reciprocal axes of the conventional cell.", "The remaining notes are on the crystal's structure and ground state.", "r²SCAN binds monovalent Cu in halides too weakly against divalent Cu and the metal, by 0.3 to 0.5 eV for each Cu atom in our tests against measurement. So it makes the real CuCl, CuBr and CuI unstable, and halides with less Cu too stable.", "Without a U, the gap in r²SCAN+rVV10 of a compound with moments on an open d shell can be several times too narrow.", "r²SCAN+rVV10 can choose the wrong magnetic order, or give one to a crystal that really has none."], "caution": "Some of these results are doubtful; see the notes after them.", "values": {"conductivity_W_per_m_K": null}, "structure": {"cell": {"a": 3.681, "b": 12.391, "c": 8.694, "beta": 98.87}, "sites": [["Cu", "2a", 0, 0, 0], ["C", "4f", 0.0033, 0.1342, 0.6321], ["C", "4f", 0.0316, 0.692, 0.2315], ["C", "4f", 0.0471, 0.1928, 0.5026], ["N", "4f", 0.0638, 0.6516, 0.0898], ["H", "4f", -0.0015, 0.0471, 0.6329], ["H", "4f", 0.083, 0.1511, 0.3965], ["S", "2e", 0.9037, 0.25, 0.0304], ["Cl", "4f", 0.4642, 0.0607, 0.1831]], "relaxed_in": "r²SCAN+rVV10", "starting_structure": "a measured one from the Crystallography Open Database"}, "ground_state": {"method": "r²SCAN+rVV10", "program": "dft", "energy_above_hull_meV_per_atom": 264, "magnetic_order": "antiferromagnetic"}, "notes_on_the_results": {"notes": ["The conductivity isn't settled, since much of the heat would pass by tunnelling between modes, which this method overestimates in a crystal of weakly bound layers, chains or molecules.", "The solution itself came to 0.98 W/(m K), as a mean over directions. That and the figures below may be far off, and count as no values. The force constants were fitted to the forces in 70 randomly displaced supercells, with Born charges found by perturbation theory with PBEsol+U, on the crystal as relaxed in that, with a U of 7 eV on Cu.", "By direction, the solution came to 0.85 W/(m K) along a, 1.33 along b and 0.81 along c, and its principal values are 0.62, 0.97 and 1.33. The lowest lies 37° from the normal to a and b. The lowest isn't settled, since much of it is tunnelling between modes, which this method overestimates across weakly bound layers or chains.", "The heat capacity is 1.66 MJ/(m³ K). In displacements as large as classical thermal motion's, the cubic forces are 12% of the harmonic ones. The strongest bonds set that figure, which says little of a loosely held atom. Over all the modes, most of which carry little heat, the phonons' widths are on average 5.5% of their frequencies, and would be 2.1% without four-phonon scattering. Four-phonon collisions make 34% of the scattering of those that carry the heat.", "Half of the heat is carried by phonons below 46 cm⁻¹, and nine tenths below 149, in a spectrum that reaches 3233 and whose widest gap runs from 1624 to 3171. Half is carried by free paths of over 3.9 nm, in modes that hold 2.0% of the heat capacity. Half is carried by phonons that are faster than 1.7 km/s, and half by those that live longer than 2.2 ps. These medians follow whichever modes still carry the heat, so more scattering can raise them.", "By frequency, in steps of 25 cm⁻¹ from zero, the shares of the heat are 16, 37, 21, 7, 6, 4, 2, 1 and 2%, with 4% above 225. By branch, counted from the lowest at each wavevector, the first 6 carry 22, 22, 16, 5, 7 and 2%, and the other 90 together 27%.", "These are the 8 modes with the largest shares of the heat on this mesh of 165 wavevectors, each with its number of equivalent wavevectors, its frequency, speed and lifetime, and their joint share: branch 3 at q = (0, 0, 1/5), ×2, 28 cm⁻¹, 3.4 km/s, 7.2 ps, 3.7%; branch 2 at q = (1/11, 0, 1/5), ×2, 26 cm⁻¹, 2.5 km/s, 11 ps, 2.8%; branch 2 at q = (1/11, 0, 0), ×2, 14 cm⁻¹, 1.9 km/s, 15 ps, 2.7%; branch 1 at q = (1/11, 0, −1/5), ×2, 22 cm⁻¹, 2.1 km/s, 12 ps, 2.5%; branch 2 at q = (0, 0, 1/5), ×2, 17 cm⁻¹, 1.9 km/s, 15 ps, 2.4%; branch 1 at q = (1/11, 1/3, 0), ×4, 25 cm⁻¹, 2.1 km/s, 5.7 ps, 2.2%; branch 1 at q = (0, 0, 1/5), ×2, 13 cm⁻¹, 1.6 km/s, 17 ps, 2.0%; branch 1 at q = (1/11, 1/3, −1/5), ×4, 26 cm⁻¹, 2.1 km/s, 5.5 ps, 2.0%. The modes nearest Γ also stand for the longer waves that the mesh misses, so their shares, and those of the lowest frequencies, depend on the mesh. The four-phonon rates are sampled at random, so the lifetime and share of a mode that is scattered mostly that way can be far off.", "It would be 42% higher without four-phonon scattering, 1% higher with one isotope of each element, and 1% lower by relaxation times, which treat every collision as resisting the flow. Tunnelling between modes gives 51% of it, or 0.49 W/(m K), which is left out of the shares of the heat above. Our own correction for the longest sound waves, which phono3py's mesh samples poorly, gives 6% of the conductivity. In grains of 100 nm, whose walls scatter every phonon, it is 0.94 W/(m K), or 96% as much. That includes 0.50 W/(m K) of tunnelling, which was calculated again with the walls' scattering added to the modes' widths. Of the heat in those grains, tunnelling aside, half is carried below 51 cm⁻¹ and nine tenths below 155, and the lowest three branches carry 57%. Tunnelling isn't calculated again for the mean values without four-phonon scattering and with one isotope of each element, but is held at 0.49 W/(m K).", "By the fitted force constants, the lowest optical mode at Γ is 32 cm⁻¹, moving the atoms mostly along a, with 38% of its kinetic energy on Cu, 30% on Cl and 20% on C (13% on C1); and the lowest mode of the waves that double the cell, at q = (0, 1/2, 0), is 19 cm⁻¹, moving the atoms mostly along a, with 28% of its kinetic energy on Cu, 28% on Cl, 20% on C, 11% on S and 10% on N. Under 40 cm⁻¹ the fit can be off by tens of cm⁻¹, and can hide a weak instability. A mode can be low because its atoms are heavy, so these shares needn't show which atom is held most loosely.", "At 300 K its phonons are strongly damped. Heat then also shifts their frequencies, which is left out, and can change the value by a third or more. The widths and the four-phonon share may be too high, and the conductivity too low, since the crystal has stiff bonds, with phonons up to 3233 cm⁻¹, and where such bonds swing, as in a molecular ion, this method can overstate four-phonon scattering. Hydrogen's zero-point motion is large, and its effect on the force constants is left out. In our test, r²SCAN gave LiH 1.5 times its measured conductivity, and NaH 3 times a pressed pellet's.", "In its harmonic spectrum, by frozen waves, a mode at Γ or on the zone's boundary is too soft, beside the calculation's noise, to be sure of its frequency or that it's real."]}, "run_times": {"this_property": ["Drawing of randomly displaced supercells: 3 s on 4 vCPUs (AMD EPYC).", "r²SCAN+rVV10 single point, 74 runs (spin-polarised): from 19 s (96 atoms, 2×2×2 k-mesh) to 2.1 min (160 atoms, 2×2×2 k-mesh) on 16 vCPUs, summing to 52 min.", "PBEsol+U single point, 2 runs (32 atoms, 24 k-points, spin-polarised): 8 to 11 s each on 16 vCPUs (AMD EPYC).", "PBEsol+U search for the lowest filling of the orbitals (32 atoms, 8 k-points, spin-polarised, light settings): 11 s on 4 vCPUs (AMD EPYC).", "PBEsol+U relaxation, 3 runs (32 atoms, spin-polarised): from 14 s (20 k-points, 2 steps) to 53 s (24 k-points, 15 steps) on 16 vCPUs, summing to 93 s.", "PBEsol+U single point with band energies, 2 runs (32 atoms, 84 k-points, spin-polarised): 27 s (bands at 69 k-points) and 40 s (bands at 117 k-points) on 16 vCPUs (AMD EPYC).", "PBEsol+U DFPT permittivity and Born charges with their ground state (32 atoms, 56 k-points, further k-points of its own for the field's response, spin-polarised): 1.7 min on 16 vCPUs (AMD EPYC).", "phono3py and FourPhonon, phonon Boltzmann transport with three-phonon scattering and randomly sampled four-phonon processes, after a fit of force constants to given forces (32 atoms, 165 three-phonon q-points): 13 min on 16 vCPUs (AMD EPYC).", "Together these used 18 vCPU-hours."]}}